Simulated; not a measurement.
{"formula": "Fe3RhIr6", "space_group": "P2_1/m", "property": "relaxed structure and formation energy", "method": {"name": "r²SCAN", "program": "dft", "known_error": "On magnetic metals in our tests, it missed measured formation enthalpies by 0.08 eV per atom and volumes by 2% on average. Its competing phases and elements may have used any of our builds. Put on one zero, their energies agreed within 0.13 meV per atom in nine of ten, but about one magnetic run in fifty ended in another state."}, "notes": ["A learned potential took the relaxation's first steps, and DFT finished it. No distortion of lower symmetry was looked for, except any that an order of spins or orbitals brings, so the crystal may be unstable against one.", "The values with spin–orbit coupling rest on a further run, with no atom moved and the spins started along c. All the others leave it out.", "The hull is built from a list of measured and predicted phases of these elements, in the same method. Most of those were relaxed by a learned potential and then loosely by DFT, which in a few left the potential's cell as it was.", "In our tests the cohesive energies of 22 transition metals missed by 0.4 eV per atom on average, and a compound carries its elements' errors in proportion.", "The states at the Fermi level are averaged over about 0.1 eV.", "A label such as Fe1 counts that element's sites, in the structure's order.", "The formation energy is relative to ferromagnetic bcc Fe, fcc Rh and fcc Ir.", "Our list of phases has no other structure of this formula, so none was compared.", "r²SCAN puts the magnetic metals Cr, Fe and Co too low in energy beside many of their compounds, so one that has been made can seem unstable, most of all where that element is among its competing phases. In our tests, the formation energies of CoSb, Co₂P, Zr₂Co, HfCo₂, FeGe, FeSi and Cr₃Si lay about 0.1 to 0.2 eV per atom above measured ones, but those of Pt's alloys with Cr or Fe (CrPt₃, FePt, FePt₃ and Fe₃Pt) lay about as far below.", "r²SCAN can give a metal moments that are too large, or that the real one lacks, and can choose the wrong order."], "structure": {"cell": {"a": 8.298, "b": 3.844, "c": 8.527, "beta": 92.03}, "sites": [["Fe", "2e", 0.0502, 0.25, 0.3991], ["Fe", "2e", 0.2473, 0.25, 0.9891], ["Fe", "2e", 0.8522, 0.25, 0.8075], ["Rh", "2e", 0.4508, 0.25, 0.5973], ["Ir", "2e", 0.1437, 0.25, 0.695], ["Ir", "2e", 0.3398, 0.25, 0.2912], ["Ir", "2e", 0.5524, 0.25, 0.9025], ["Ir", "2e", 0.6504, 0.25, 0.2036], ["Ir", "2e", 0.7593, 0.25, 0.5066], ["Ir", "2e", 0.9536, 0.25, 0.102]], "relaxed_in": "r²SCAN", "before_relaxation": {"source": "a calculated one from the Alexandria database", "space_group": "P2_1/m", "cell": {"a": 8.395, "b": 3.825, "c": 8.527, "beta": 91.04}, "sites": [["Fe", "2e", 0.0506, 0.25, 0.4002], ["Fe", "2e", 0.2466, 0.25, 0.9973], ["Fe", "2e", 0.8524, 0.25, 0.8017], ["Rh", "2e", 0.4493, 0.25, 0.5996], ["Ir", "2e", 0.142, 0.25, 0.698], ["Ir", "2e", 0.3396, 0.25, 0.2935], ["Ir", "2e", 0.5558, 0.25, 0.902], ["Ir", "2e", 0.6526, 0.25, 0.1987], ["Ir", "2e", 0.7593, 0.25, 0.5045], ["Ir", "2e", 0.9537, 0.25, 0.1003]]}}, "values": {"formation_energy_eV_per_atom": -0.096, "energy_above_hull_meV_per_atom": 42, "cohesive_energy_eV_per_atom": 6.31, "band_gap_eV": 0.0, "states_at_fermi_level_per_eV_per_atom": 0.73, "unenhanced_sommerfeld_coefficient_mJ_per_K2_per_mol_of_atoms": 1.72, "density_g_per_cm3": 17.39, "volume_Å3_per_atom": 13.59, "magnetic_order": "antiferromagnetic", "kind_of_order_is_decided_in_this_method": true, "net_moment_μB_per_formula_unit": 0.0, "formation_energy_with_spin_orbit_eV_per_atom": -0.101, "band_gap_with_spin_orbit_eV": 0.0, "states_at_fermi_level_with_spin_orbit_per_eV_per_atom": 0.75, "dimensions_of_bonding": 3, "is_polar": false, "nearest_neighbours_Å": {"Fe–Ir": 2.6, "Ir–Ir": 2.67, "Rh–Rh": 2.68}, "neighbours": {"Fe1 and Fe3": "8 Ir at 2.60 to 2.65 Å and 4 Fe at 2.73 to 2.75 Å [cuboctahedron]", "Fe2": "10 Ir at 2.62 to 2.69 Å and 2 Fe at 2.74 Å [cuboctahedron]", "Rh": "2 Rh at 2.68 Å and 10 Ir at 2.70 to 2.74 Å [cuboctahedron]", "Ir1": "5 Fe (3 at 2.61, 1 at 2.62 and 1 at 2.63 Å), 6 Ir (2 at 2.69, 2 at 2.72 and 2 at 2.73 Å) and 1 Rh at 2.71 Å [cuboctahedron]", "Ir2 and Ir5": "4 Fe at 2.60 to 2.66 Å, 5 Ir at 2.71 to 2.73 Å and 3 Rh at 2.70 to 2.74 Å [cuboctahedron]", "Ir3": "4 Fe (1 at 2.64, 1 at 2.66 and 2 at 2.68 Å), 7 Ir (1 at 2.67, 2 at 2.69 and 4 at 2.71 Å) and 1 Rh at 2.71 Å [cuboctahedron]", "Ir4": "8 Ir (1 at 2.67, 5 at 2.69 and 2 at 2.71 Å), 2 Fe at 2.69 Å and 2 Rh at 2.72 Å [cuboctahedron]", "Ir6": "7 Fe at 2.61 to 2.65 Å and 5 Ir (1 at 2.69, 2 at 2.72 and 2 at 2.73 Å) [cuboctahedron]"}, "shortest_distances_of_other_pairs_Å": {"Fe–Rh": 3.68}, "lowest_mixture_of_other_formulas": [{"formula": "FeIr7", "space_group": "Fm-3m", "share_of_atoms": 0.533, "formation_energy_eV_per_atom": -0.071, "structure_is_from": "Alexandria"}, {"formula": "FeIr", "space_group": "Pm-3m", "share_of_atoms": 0.267, "formation_energy_eV_per_atom": -0.2, "structure_is_by_analogy": true}, {"formula": "FeRh", "space_group": "Pm-3m", "share_of_atoms": 0.2, "formation_energy_eV_per_atom": -0.235, "structure_is_from": "the Materials Project"}], "energy_above_that_mixture_meV_per_atom": 42}, "run_times": {"relaxation_and_ground_state": ["The learned potential PET-OMat, first guess at the structure, which DFT may not use (20 atoms): 8 s on 4 vCPUs (AMD EPYC).", "r²SCAN single point (20 atoms, 40 k-points, spin-polarised): 49 s on 4 vCPUs (Intel Xeon).", "r²SCAN single point, 52 runs: from 21 s (20 atoms, 160 k-points, light settings) to 3.8 min (40 atoms, 90 k-points, spin-polarised, light settings) on 16 vCPUs (Intel Xeon), summing to 70 min.", "r²SCAN relaxation, 6 runs (spin-polarised): from 67 s (20 atoms, 150 k-points, 6 steps) to 3.5 min (40 atoms, 80 k-points, 6 steps) on 16 vCPUs, summing to 13 min.", "r²SCAN single point with band energies (40 atoms, 180 k-points, bands at 148 k-points, spin-polarised): 6.1 min on 16 vCPUs (Intel Xeon).", "r²SCAN single point with density of states (40 atoms, 42 k-points, 336-point k-mesh for the density of states, spin-polarised): 3.1 min on 16 vCPUs (Intel Xeon).", "r²SCAN+SOC single point with density of states (40 atoms, 42 k-points, 336-point k-mesh for the density of states): 11 min on 16 vCPUs (Intel Xeon).", "Together these used 28 vCPU-hours."]}}